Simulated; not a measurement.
{"formula": "Sr2Ga2Al", "space_group": "C2/m", "property": "orbital make-up of the electronic states", "method": {"name": "r²SCAN, with Löwdin's projections of the states", "program": "our DFT code", "known_error": "In our tests on 61 crystals, our DFT code and VASP agreed within 0.05 eV on a centre and 1 point on a share nine times in ten, but another choice of orbitals often changes a share by 10 to 60% of itself, and typically moves a centre by 0.1 eV, or by 0.3 for an early metal's d and 0.7 for a metal's p."}, "notes": ["Our DFT code projects the states on free atoms' orbitals, made orthogonal by Löwdin's method, and our own script averages over energy, so counts and shares are approximate.", "A shell's centre is the mean energy of the middle 80% of its filled states, over all its element's atoms, and its marks are the means around their 10% and 90% points. Its count includes its share of the bonds, so a formally empty shell has one too.", "Energies are from the Fermi level, and states are counted down to −17 eV. A shell may have gaps between its marks, so its centre is a mean and needn't be a level. Weight in a distant band can pull a mark far out, and the centre too.", "Densities of states are of both spins, and are converged to about 5%, except beside narrow peaks and in dips. Those at the Fermi level are averaged over about 0.1 eV, so beside a steep edge they take in its tail.", "The rest of the states lies in shells that aren't named, such as most elements' outer s, or in no orbital, as between the atoms. Most metals' empty p shells aren't projected on, so their neighbours' counts and shares take in part of that weight.", "The empty d shell of Sr is projected on for the shares, and not for the counts.", "The d shell of Sr is wide enough to take in part of the neighbours' states, so its weight at the Fermi level can be too high."], "values": {"filled_shells": {"Ga 4s": {"electrons_per_atom": 1.3, "centre_eV": -5.9, "lower_mark_eV": -7.7, "upper_mark_eV": -2.4}, "Ga 4p": {"electrons_per_atom": 2.7, "centre_eV": -1.67, "lower_mark_eV": -5.0, "upper_mark_eV": -0.3}, "Al 3p": {"electrons_per_atom": 2.4, "centre_eV": -2.54, "lower_mark_eV": -6.7, "upper_mark_eV": -0.5}}, "states_at_the_fermi_level_per_eV_per_atom": 0.47, "mean_states_per_eV_per_atom_in_ranges_from_the_fermi_level": {"−1.5 to 0 eV": 0.63, "−0.3 to 0 eV": 0.64, "0 to 0.3 eV": 0.36, "0 to 1.5 eV": 0.47}, "shares_at_the_fermi_level_percent": {"Ga 4p": 50, "Sr 4d": 34, "Al 3p": 9, "Ga 4s": 2, "the rest": 5}, "states_at_the_fermi_level_per_eV_per_atom_of_its_element": {"Sr 4d": 0.41, "Ga 4s": 0.026, "Ga 4p": 0.59, "Al 3p": 0.2}}, "structure": {"cell": {"a": 11.556, "b": 4.627, "c": 11.465, "beta": 118.99}, "sites": [["Sr", "4i", 0.0043, 0, 0.3314], ["Sr", "4i", 0.1908, 0, 0.1085], ["Ga", "4i", 0.3546, 0, 0.447], ["Ga", "4i", 0.4904, 0, 0.1143], ["Al", "4i", 0.2821, 0, 0.6461]], "relaxed_in": "r²SCAN", "starting_structure": "a calculated one from the Alexandria database"}, "ground_state": {"method": "r²SCAN", "program": "our DFT code", "energy_above_hull_meV_per_atom": 26, "magnetic_order": "none"}, "notes_on_the_results": {"notes": ["Within 1.5 eV of the Fermi level the density of states, per eV and atom and averaged over about 0.1 eV, is highest (0.72) at −0.25 eV. It stays above half of that from −1.68 to +0.18 eV, which reaches beyond those 1.5 eV. Within 1.5 eV of the Fermi level it is lowest (0.19) at +0.40 eV."]}, "run_times": {"this_property": ["Our DFT code, r²SCAN single point with density of states, 2 runs (10 atoms, 9×9×9 k-mesh, 16×16×16 k-mesh for the density of states): 64 s to 2.1 min each on 16 vCPUs (AMD EPYC).", "Of these, the runs added for the analysis of the shells (methods run: r²SCAN) used 34 vCPU-minutes.", "Of these, the runs added for the analysis of the Fermi level (methods run: r²SCAN) used 17 vCPU-minutes.", "A calculation may also rest on runs that weren't added for it."]}}